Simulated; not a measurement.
{"formula": "Cs2AcScTe4", "space_group": "P2/m", "property": "orbital make-up of the electronic states", "method": {"name": "r²SCAN+rVV10, with Löwdin's projections of the states", "program": "our DFT code", "known_error": "In our tests on 61 crystals, our DFT code and VASP agreed within 0.05 eV on a centre and 1 point on a share nine times in ten, but another choice of orbitals often changes a share by 10 to 60% of itself, and typically moves a centre by 0.1 eV, or by 0.3 for an early metal's d and 0.7 for a metal's p."}, "notes": ["Our DFT code projects the states on free atoms' orbitals, made orthogonal by Löwdin's method, and our own script averages over energy, so counts and shares are approximate.", "A shell's centre is the mean energy of the middle 80% of its filled states, over all its element's atoms, and its marks are the means around their 10% and 90% points. Its count includes its share of the bonds, so a formally empty shell has one too.", "Energies are from the valence-band top, and states are counted down to −12 eV, or −17 for Cs 5p, Sc 3d, Ac 6d, Te 5s and Te 5p. A shell may have gaps between its marks, so its centre is a mean and needn't be a level. Weight in a distant band can pull a mark far out, and the centre too.", "The shares of the highest filled and the lowest empty state are means over any states that are degenerate with them. Those within 0.3 eV can differ, since a flatter band nearby can outweigh that state.", "The rest of the states lies in shells that aren't named, such as most elements' outer s, or in no orbital, as between the atoms. Most metals' empty p shells aren't projected on, so their neighbours' counts and shares take in part of that weight.", "The empty d shell of Cs isn't projected on, so the other atoms' shares take in part of that weight.", "The d shells of Sc and Ac are wide enough to take in part of the neighbours' states, so their weight in the filled states can be too high.", "The f shell of Ac is empty in the free atom, so its count is mixed in from other states, and its weight in the filled states depends much on the projection.", "These states are calculated without spin–orbit coupling, which would split Cs 5p and Te 5p.", "The remaining notes are on the crystal's structure and ground state.", "The gap in r²SCAN+rVV10 is typically 20 to 30% too narrow, by our tests.", "With spin–orbit coupling a gap in r²SCAN+rVV10 is usually too narrow, so it needn't be nearer the real one than the gap without."], "values": {"filled_shells": {"Cs 5p": {"electrons_per_atom": 6.0, "centre_eV": -8.69, "lower_mark_eV": -9.2, "upper_mark_eV": -8.3}, "Sc 3d": {"electrons_per_atom": 1.6, "centre_eV": -1.59, "lower_mark_eV": null, "upper_mark_eV": -0.9}, "Ac 6d": {"electrons_per_atom": 1.9, "centre_eV": null, "lower_mark_eV": null, "upper_mark_eV": -0.9}, "Ac 5f": {"electrons_per_atom": 0.4, "centre_eV": -2.34, "lower_mark_eV": -9.8, "upper_mark_eV": -0.4}, "Te 5s": {"electrons_per_atom": 1.7, "centre_eV": -10.0, "lower_mark_eV": -10.4, "upper_mark_eV": -9.0}, "Te 5p": {"electrons_per_atom": 4.8, "centre_eV": -1.49, "lower_mark_eV": -2.7, "upper_mark_eV": -0.5}}, "shares_within_0.3_eV_of_the_valence_band_top_percent": {"Te 5p": 88, "Ac 5f": 5, "Ac 6d": 2, "Sc 3d": 1, "the rest": 3}, "shares_within_0.3_eV_of_the_conduction_band_bottom_percent": {"Sc 3d": 64, "Ac 6d": 17, "Te 5p": 5, "Ac 5f": 1, "the rest": 13}, "shares_of_the_highest_filled_state_percent": {"Te 5p": 92, "Ac 5f": 5, "the rest": 2}, "shares_of_the_lowest_empty_state_percent": {"Sc 3d": 58, "Ac 6d": 20, "Te 5p": 3, "the rest": 19}}, "structure": {"cell": {"a": 8.004, "b": 4.592, "c": 9.242, "beta": 106.46}, "sites": [["Cs", "1a", 0, 0, 0], ["Cs", "1e", 0.5, 0.5, 0], ["Sc", "1f", 0, 0.5, 0.5], ["Ac", "1g", 0.5, 0, 0.5], ["Te", "2m", 0.2037, 0, 0.6859], ["Te", "2n", 0.239, 0.5, 0.302]], "relaxed_in": "r²SCAN+rVV10", "starting_structure": "a calculated one from the Alexandria database"}, "ground_state": {"method": "r²SCAN+rVV10", "program": "our DFT code", "energy_above_hull_meV_per_atom": 48, "magnetic_order": "none"}, "notes_on_the_results": {"notes": ["Part of Ac 6d lies far down, among the s bands, which pull its lower mark down to −10.1 eV, and can pull its centre too, which comes out at −2.79 eV, so neither is given as a value.", "Part of Sc 3d lies far down, among the s bands, which pull its lower mark down to −5.4 eV, so that isn't given as a value.", "The highest energy at which Cs 5p holds most of the states is −8.10 eV, and the next band begins 4.80 eV above that."]}, "run_times": {"this_property": ["Our DFT code, r²SCAN+rVV10 single point with density of states (8 atoms, 72 k-points, 672-point k-mesh for the density of states): 61 s on 16 vCPUs (Intel Xeon)."]}}